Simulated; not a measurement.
{"formula": "Sb4Te3", "space_group": "R-3m", "property": "phonon spectrum", "method": {"name": "harmonic phonons by finite displacements in r²SCAN+rVV10", "program": "The DFT code for the forces and phonopy 4.13 for the interpolation, with our own scripts for the force constants and sums", "known_error": "In our tests on crystals that r²SCAN makes metals without moments, the entropy at 298 K was typically 2% from the measured one and at worst 13% too low (13 crystals), the highest optical frequency at Γ, without any longitudinal shift, typically 4% and at worst 14% (14), and the zone's boundary wasn't tested."}, "notes": ["The force constants are from frozen waves at 8 distinct wavevectors, on a superlattice that is at least 17 Å across. The softest waves were calculated again with more k-points.", "The electrons are smeared by 0.15 eV, which weakens any anomaly that comes from the Fermi surface.", "The sums over the modes are given whether or not the crystal survives to each temperature, and leave out anharmonicity, thermal expansion and the electrons' part.", "The k-points can move a metal's low modes far: in our tests a denser mesh raised one by half in one metal, and made a large imaginary one real in another.", "An instability that the Fermi surface causes between the calculated wavevectors could be missed, as could a weak one to a uniform strain.", "The Debye temperature is that of a Debye spectrum with the same mean frequency, and can lie far from the usual one, which rests on the sound waves.", "The dispersion's lines are in the reciprocal axes of the conventional cell, and run from Γ up to the wave that doubles the primitive cell. A point with * is interpolated, which is least sure for the lowest branches, and can make a real mode imaginary.", "Wavevectors q are in the reciprocal axes of the conventional cell.", "The values leave out spin–orbit coupling.", "The remaining notes are on the crystal's structure and ground state.", "The ground state's two gaps alone don't show whether spin–orbit coupling has inverted the bands."], "caution": "Some of these results are doubtful; see the notes after them.", "structure": {"cell": {"a": 4.304, "c": 42.137}, "sites": [["Sb", "6c", 0, 0, 0.1485], ["Sb", "6c", 0, 0, 0.2868], ["Te", "3a", 0, 0, 0], ["Te", "6c", 0, 0, 0.4201]], "relaxed_in": "r²SCAN+rVV10", "starting_structure": "a calculated one from the Materials Cloud three-dimensional crystals database, as copied in the data set Massive Atomic Diversity"}, "values": {"has_imaginary_modes": false, "highest_frequency_cm-1": 178, "optical_frequencies_at_gamma_cm-1": [29, 29, 39, 46, 46, 65, 85, 85, 101, 101, 103, 103, 113, 149, 151, 151, 166, 178], "frequencies_at_zone_boundary_cm-1": {"q = (0, 0, 3/2)": [15, 15, 21, 28, 28, 30, 48, 48, 67, 90, 90, 101, 101, 106, 106, 115, 151, 151, 160, 167, 178], "q = (0, 1/2, 1)": [34, 48, 52, 53, 66, 66, 68, 73, 80, 84, 88, 97, 100, 102, 106, 110, 127, 139, 141, 151, 160], "q = (1/2, 0, 1/2)": [34, 47, 56, 56, 61, 64, 70, 71, 83, 86, 86, 97, 100, 102, 107, 109, 127, 141, 141, 150, 161]}, "dispersion_cm-1": {"(ζ, 0, 0)": {"ζ = 0": [0, 0, 0, 29, 29, 39, 46, 46, 65, 85, 85, 101, 101, 103, 103, 113, 149, 151, 151, 166, 178], "ζ = 3/8*": [39, 44, 51, 53, 54, 60, 68, 73, 78, 86, 91, 96, 96, 104, 108, 115, 131, 139, 141, 151, 163], "ζ = 3/4": [31, 33, 38, 45, 46, 53, 60, 69, 72, 84, 87, 97, 99, 106, 113, 128, 137, 145, 145, 151, 162], "ζ = 9/8*": [22, 23, 25, 34, 39, 43, 50, 58, 64, 91, 94, 99, 101, 105, 112, 115, 149, 149, 151, 160, 171], "ζ = 3/2": [34, 48, 52, 53, 66, 66, 68, 73, 80, 84, 88, 97, 100, 102, 106, 110, 127, 139, 141, 151, 160]}, "(ζ, ζ, 0)": {"ζ = 0": [0, 0, 0, 29, 29, 39, 46, 46, 65, 85, 85, 101, 101, 103, 103, 113, 149, 151, 151, 166, 178], "ζ = 1/6*": [32, 37, 42, 50, 54, 57, 64, 66, 74, 80, 92, 98, 101, 103, 112, 132, 134, 140, 141, 152, 155], "ζ = 1/4": [42, 47, 50, 66, 66, 68, 70, 71, 78, 79, 87, 97, 106, 106, 109, 120, 127, 134, 141, 146, 146], "ζ = 1/3*": [50, 50, 60, 61, 68, 70, 71, 75, 78, 80, 89, 89, 106, 106, 109, 123, 127, 127, 140, 140, 144], "ζ = 1/2": [34, 48, 52, 53, 66, 66, 68, 73, 80, 84, 88, 97, 100, 102, 106, 110, 127, 139, 141, 151, 160]}, "(0, 0, ζ)": {"ζ = 0": [0, 0, 0, 29, 29, 39, 46, 46, 65, 85, 85, 101, 101, 103, 103, 113, 149, 151, 151, 166, 178], "ζ = 3/8*": [6, 6, 7, 29, 29, 38, 46, 46, 66, 86, 86, 101, 101, 104, 104, 113, 151, 151, 151, 166, 178], "ζ = 3/4*": [11, 11, 13, 28, 28, 35, 47, 47, 66, 88, 88, 100, 100, 105, 105, 114, 151, 151, 154, 167, 178], "ζ = 9/8*": [14, 14, 18, 28, 28, 32, 47, 47, 67, 90, 90, 101, 101, 106, 106, 115, 151, 151, 158, 167, 178], "ζ = 3/2": [15, 15, 21, 28, 28, 30, 48, 48, 67, 90, 90, 101, 101, 106, 106, 115, 151, 151, 160, 167, 178]}}, "density_of_states": {"bin_width_cm-1": 10, "percent_of_modes": [0, 1, 2, 5, 8, 8, 11, 8, 7, 9, 10, 4, 4, 5, 9, 5, 2, 0]}, "mean_frequency_cm-1": 92, "mean_frequency_by_element_cm-1": {"Sb": 94, "Te": 88}, "debye_temperature_of_the_mean_frequency_K": 176, "widest_gap_cm-1": 0, "zero_point_energy_meV_per_atom": 17.0, "vibrational_free_energy_meV_per_atom": {"50 K": 15, "100 K": 7, "200 K": -26, "298 K": -70, "600 K": -250, "1000 K": -549}, "vibrational_entropy_J_per_K_mol_atoms": {"50 K": 9.8, "100 K": 22.5, "200 K": 38.3, "298 K": 48.0, "600 K": 65.3, "1000 K": 78.0}, "isochoric_heat_capacity_J_per_K_mol_atoms": {"50 K": 14.6, "100 K": 21.3, "200 K": 23.9, "298 K": 24.5, "600 K": 24.8, "1000 K": 24.9}, "isochoric_specific_heat_at_298_K_J_per_g_K": 0.197, "mean_on_site_force_constant_N_per_m": {"Sb": 77, "Te": 64}, "rms_displacement_along_one_axis_at_298_K_Å": {"Sb": 0.127, "Te": 0.114}, "rms_displacement_along_one_axis_at_0_K_Å": {"Sb": 0.044, "Te": 0.042}, "rms_displacement_by_axis_at_298_K_Å": {"Sb": {"c": 0.145, "perpendicular to c": 0.117}, "Te": {"c": 0.117, "perpendicular to c": 0.113}}}, "ground_state": {"method": "r²SCAN+rVV10", "program": "dft", "energy_above_hull_meV_per_atom": 6, "magnetic_order": "none"}, "notes_on_the_results": {"notes": ["The zone's boundary is listed only where a wave doubles the cell. The softest mode there has 51% of its kinetic energy on Sb and 49% on Te, and moves the atoms mostly perpendicular to c. Sb moves furthest.", "The spectrum has no gap wider than 6 cm⁻¹.", "It's calculated as a metal, without LO–TO splitting, so if the real crystal has a gap, the top of each band of modes may be too low.", "The remaining notes are on the crystal's structure and ground state.", "The ground state's bands, in r²SCAN+rVV10, touch or overlap only slightly, and that functional can close a real gap."]}, "run_times": {"this_property": ["r²SCAN+rVV10 single point (7 atoms, 512 k-points): 16 s on 4 vCPUs (AMD EPYC).", "r²SCAN+rVV10 single point, 59 runs: from 11 s (7 atoms, 1,024 k-points) to 3.6 min (28 atoms, 128 k-points) on 16 vCPUs (AMD EPYC), summing to 91 min.", "phonopy, phonon spectrum and thermal properties from given force constants (7 atoms): 2 s on 4 vCPUs (AMD EPYC).", "phonopy, phonon density of states from given force constants (7 atoms): 2 s on 4 vCPUs (AMD EPYC).", "phonopy, phonon dispersion from given force constants (7 atoms): 2 s on 4 vCPUs (AMD EPYC).", "Together these used 24 vCPU-hours."]}}